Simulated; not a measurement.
{"material": "amorphous Si₅₉Al₂₅Ti₁₆ oxide", "family": "silicate glasses and oxynitrides", "design": {"base": "Si", "second": "Al", "second_percent": 25, "third": "Ti", "third_percent": 16, "fourth": null, "fourth_percent": 0, "nitrogen": 0}, "nominal_atomic_percent": {"Al": 8.7, "O": 65.22, "Si": 20.52, "Ti": 5.57}, "method": "The learned potential PET-MAD-S 1.6 cooled 6 melts of about 101 atoms (starting temperature 4000 to 4200 K) at 87 to 93 K/ps, with its pressure corrected to DFT's, to 45% of their starting temperature, and then to 300 K in a few ps. r²SCAN+rVV10 then relaxed each glass's atoms and volume at 0 K. Springs kept the hot anions from pairing. So fast a quench leaves more disorder than a real glass has, and the composition may really crystallise or unmix. VASP then calculated the cells in r²SCAN+rVV10 at one k-point, without spin. A cell counts as relaxed if no force is over 0.15 eV/Å. A learned potential proposes how the ions follow a strain or a field, and directions in which it slides are pinned. That can leave one cell's modulus a fifth too high. The moduli are Voigt's averages, an upper bound. Neighbours are counted within 1.32 times the cation's usual distance to its three nearest anions, and their means are over the cations. The mean bond length averages each kind of bond's median. The formation energy is from the elements' crystals and molecules, whose runs had their own cutoff and k-meshes, with no correction. The electrons' responses are plain r²SCAN's. The spectrum is of independent electrons on a finer mesh, with the empty bands raised by HSE06's shift. Tauc's line is fitted where α is 30,000 to 200,000 per cm, and no gap is given where it ends well below the cells' lowest transitions. The index is at 633 nm, from ε∞ in a finite field, with that spectrum's dispersion.", "check_against_measurements": {"summary": "Against measurements on dense films and bulk glasses of oxides and oxynitrides, this method's mean error, and its root-mean-square error in a change, were: density 1% low and 5% (45 cases); Young's modulus 18% low and 21% (29 cases); index 1% high and 3% (34 cases); dielectric constant κ 3% low and 37% (76 cases); Tauc gap 13% low and 23% (31 cases, and 1 with no value). Over amorphous materials of all sorts, they were 1% high and 2% for 50 bond lengths, and 1% high and 13% for 53 coordination numbers. No formation energy or thermal conductivity was compared.", "properties": {"density": {"bar": "met", "least_change_taken_as_resolved": "12%"}, "Young's modulus": {"bar": "missed, with an error in a change of 21% (23% among films), against a bar of 11% and 64% for predicting no change", "least_change_taken_as_resolved": "26%"}, "refractive index": {"bar": "missed, with an error in a change of 4.1% among films, against a bar of 3.5% and 19% for predicting no change", "least_change_taken_as_resolved": "7%"}, "dielectric constant κ": {"bar": "missed, with an error in a change of 37% (45% among films), against a bar of 15% and 90% for predicting no change", "least_change_taken_as_resolved": "45%"}, "Tauc gap": {"bar": "missed, with an error in a change of 23%, against a bar of 9% and 39% for predicting no change", "least_change_taken_as_resolved": "26%"}, "mean bond length": {"bar": "missed, with an error in a change of 2.7% among films, against a bar of 2% and 22% for predicting no change", "least_change_taken_as_resolved": "4%"}, "mean coordination number": {"bar": "missed, with an error in a change of 13% (15% among films), against a bar of 10% and 69% for predicting no change", "least_change_taken_as_resolved": "17%"}}}, "density_g_per_cm3": {"mean": 2.641, "standard_error": 0.054, "cells": 6}, "youngs_modulus_gpa": {"mean": 82.308, "standard_error": 4.155, "cells": 6}, "refractive_index": {"mean": 1.651, "standard_error": 0.011, "cells": 4}, "static_dielectric_constant": {"mean": 6.434, "standard_error": 0.133, "cells": 4}, "tauc_gap_ev": {"mean": 4.76, "standard_error": 0.181, "cells": 4}, "mean_coordination": {"mean": 4.195, "standard_error": 0.04, "cells": 6}, "mean_bond_length_angstrom": {"mean": 1.704, "standard_error": 0.004, "cells": 6}, "formation_energy_ev_per_atom": {"mean": -3.046, "standard_error": 0.008, "cells": 6}, "reuss_lower_bound_on_youngs_modulus_gpa": 74.998, "neighbours": {"Al": {"O": {"number": 4.308, "median_distance_angstrom": 1.783}}, "O": {"Al": {"number": 0.569, "median_distance_angstrom": 1.783}, "Si": {"number": 1.264, "median_distance_angstrom": 1.622}, "Ti": {"number": 0.404, "median_distance_angstrom": 1.85}}, "Si": {"O": {"number": 4.016, "median_distance_angstrom": 1.622}}, "Ti": {"O": {"number": 4.676, "median_distance_angstrom": 1.85}}}, "spectrum": {"note": "Near and below the gap it includes the defect states that so fast a quench leaves.", "photon_energy_ev": [3.8, 4.3, 4.8, 5.3, 5.8, 6.3, 6.8, 7.3, 7.8], "epsilon_2": [0.0, 0.001, 0.039, 0.232, 0.653, 1.194, 1.209, 1.15, 1.157]}, "notes_on_the_results": {"remarks": ["HSE06's highest filled and lowest empty levels at Γ, which may be a defect's, lie 4.58, 4.64, 4.21, 4.54 eV apart in the cells. It puts the six levels on each side of the gap 1.34 eV further apart, on average, than r²SCAN does.", "Tauc's line is fitted to the cells' mean r²SCAN spectrum of independent electrons, raised by that much, where α is 30,000 to 200,000 cm⁻¹. α first reaches 10,000 cm⁻¹ at 5.05 eV and 100,000 cm⁻¹ at 5.80 eV.", "The cells' own indices are 1.652, 1.642, 1.630, 1.681, and those cells' mean density is 2.716 g/cm³."]}, "run_times": ["melt and quench on the learned potential PET-MAD-S 1.6 (with VASP's single points, to correct its pressure), 6 runs (98 to 103 atoms): 3,105 to 7,749 s each on 4 vCPUs (AMD EPYC, Intel Xeon).", "r²SCAN+rVV10 relaxation in VASP, 6 runs (98 to 103 atoms): 294 to 569 s each on 16 vCPUs (AMD EPYC, Intel Xeon).", "r²SCAN response to a field in VASP, 4 runs (98 to 103 atoms): 1,105 to 1,925 s each on 16 vCPUs (AMD EPYC, Intel Xeon).", "r²SCAN response to a field in VASP (again, by damped steps, as the Born charges had missed their sum rule), 2 runs (98 to 101 atoms): 1,566 to 2,150 s each on 16 vCPUs (AMD EPYC).", "r²SCAN+rVV10 force constants in VASP, 4 runs (98 to 103 atoms): 648 to 805 s each on 16 vCPUs (AMD EPYC).", "r²SCAN+rVV10 elastic constants in VASP, 6 runs (98 to 103 atoms): 665 to 1,311 s each on 16 vCPUs (AMD EPYC, Intel Xeon).", "HSE06 levels in VASP, 4 runs (98 to 103 atoms): 157 to 231 s each on 16 vCPUs (AMD EPYC).", "r²SCAN optical spectrum in VASP, 4 runs (98 to 103 atoms): 392 to 929 s each on 16 vCPUs (AMD EPYC, Intel Xeon)."]}